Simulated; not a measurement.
{"formula": "ZrPt", "space_group": "Pm-3m", "property": "surface energy and work function", "of": {"face": "(1 1 1)", "termination": "half a plane of Pt, with Zr at 0.96 Å beneath it as cut"}, "method": {"name": "r²SCAN on a slab", "program": "dft"}, "notes": ["The cut leaves half of one plane on each side, and a face that ends in a whole plane can have very different values.", "The cut breaks 31.0 Zr–Pt (2.89 Å), 15.5 Pt–Pt (3.34 Å) and 15.5 Zr–Zr (3.34 Å) bonds per nm², for the two new faces together.", "The slab is bare and stoichiometric. A learned potential (PET-OMat) chose its cut and starting positions, from which r²SCAN relaxed it, with its middle held.", "The values leave out spin–orbit coupling.", "The remaining notes are on the crystal's structure and ground state.", "A real form can lie above another if it is made at high pressure or temperature. DFT can also misrank two forms, as r²SCAN puts rutile above anatase, and hcp Co above bcc."], "caution": "Some of these results are doubtful; see the notes after them.", "values": {"surface_energy_J_per_m2": null, "work_function_eV": null}, "structure": {"cell": {"a": 3.342}, "sites": [["Zr", "1a", 0, 0, 0], ["Pt", "1b", 0.5, 0.5, 0.5]], "relaxed_in": "r²SCAN", "starting_structure": "a calculated one from the Materials Project", "slab": {"atoms": 32, "thickness_A": 15.4, "surface_cell": {"a": 4.73, "b": 8.19, "gamma": 90.0}}}, "ground_state": {"method": "r²SCAN", "program": "dft", "energy_above_hull_meV_per_atom": 231, "magnetic_order": "none"}, "notes_on_the_results": {"notes": ["More than 3.5 Å below the face, neighbouring atoms move 0.5 Å against each other as the slab relaxes, so it may no longer be a piece of this crystal. So its figures are unreliable, and none is given as a value.", "The remaining notes are on the crystal's structure and ground state.", "The crystal lies 231 meV per atom above another structure of this formula, one from the Materials Project in space group Cmcm."], "on_the_method": {"known_error": "None applies, since it gives no value."}}, "run_times": {"this_property": ["The learned potential PET-OMat, first guess at the structure, which DFT may not use (2 atoms): 8 s on 4 vCPUs (AMD EPYC).", "The learned potential PET-OMat, screening and relaxations of candidate slabs, 3 runs (at most 112 atoms): from 30 s (1 face) to 2.0 min (7 faces) on 16 vCPUs (AMD EPYC), summing to 3.0 min.", "r²SCAN relaxation in a fixed cell, 4 runs (cell with vacuum): from 21 s (14 atoms, 88 k-points, 5 steps) to 69 s (32 atoms, 40 k-points, 6 steps) on 16 vCPUs (Intel Xeon), summing to 2.3 min.", "r²SCAN single point, 4 runs (cell with vacuum): from 15 s (16 atoms, 144 k-points) to 74 s (32 atoms, 84 k-points) on 16 vCPUs (Intel Xeon), summing to 2.4 min.", "r²SCAN single point, 4 runs: from 22 s (4 atoms, 2,880 k-points) to 87 s (4 atoms, 2,856 k-points) on 4 vCPUs (Intel Xeon), summing to 3.1 min.", "Together these used 2.3 vCPU-hours.", "These runs were for 4 cuts of its faces together."]}}